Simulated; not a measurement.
{"formula": "RbCuC2", "space_group": "P4_2/mmc", "property": "lattice thermal conductivity", "of": {"temperature_K": 300}, "method": {"name": "the phonons' Boltzmann equation with three-phonon, four-phonon and isotope scattering, and wave-like tunnelling between branches, on forces from r²SCAN", "program": "The DFT code, phono3py 4.13 and FourPhonon 1.3, with our own scripts for the force constants", "known_error": "In our tests near 300 K, some in PBEsol, crystals that were too anharmonic for this method or had imaginary modes came out at 0.3 to 4 times the measured value."}, "notes": ["Wavevectors q are in the reciprocal axes of the conventional cell.", "The remaining notes are on the crystal's structure and ground state.", "In an intermetallic compound, boride, carbide or silicide of a transition metal, the gap in r²SCAN can be too wide as well as too narrow."], "caution": "Some of these results are doubtful; see the notes after them.", "values": {"conductivity_W_per_m_K": null}, "structure": {"cell": {"a": 4.892, "c": 8.334}, "sites": [["Rb", "2e", 0, 0, 0.25], ["Cu", "2b", 0.5, 0.5, 0], ["C", "4k", 0.1274, 0.5, 0.5]], "relaxed_in": "r²SCAN", "starting_structure": "a measured one from the Crystallography Open Database"}, "ground_state": {"method": "r²SCAN", "program": "dft", "energy_above_hull_meV_per_atom": 264, "magnetic_order": "none"}, "notes_on_the_results": {"notes": ["The conductivity isn't settled, since the calculation gives its phonons a mean width of 12.9% of their frequencies, which is too wide for the method, whose limit is 8%. That width may be the method's error, since the crystal has stiff bonds, with phonons up to 1990 cm⁻¹, and where such bonds swing, as in a molecular ion, this method can overstate four-phonon scattering. Without four-phonon scattering, whose calculated rates are unsure once they are so high, the mean width would be 2.8%. The fitted force constants give no imaginary phonon.", "The solution itself came to 3.53 W/(m K), as a mean over directions. That and the figures below may be far off, and count as no values. In our tests, crystals that were too anharmonic mostly came out at 0.4 to 0.9 times their measured conductivities, but CuI at 4 times. The force constants were fitted to the forces in 90 randomly displaced supercells, with Born charges found by perturbation theory with r²SCAN.", "By direction, the solution came to 5.08 W/(m K) in the plane of a and b, and 0.43 along c.", "The heat capacity is 1.33 MJ/(m³ K). In displacements as large as classical thermal motion's, the cubic forces are 17% of the harmonic ones. The strongest bonds set that figure, which says little of a loosely held atom. Over all the modes, most of which carry little heat, the phonons' widths are on average 12.9% of their frequencies, and would be 2.8% without four-phonon scattering. Four-phonon collisions make 27% of the scattering of those that carry the heat.", "Half of the heat is carried by phonons below 154 cm⁻¹, and nine tenths below 274, in a spectrum that reaches 1990 and whose widest gap runs from 672 to 1969. Half is carried by free paths of over 7.2 nm, in modes that hold 5.2% of the heat capacity. Half is carried by phonons that are faster than 9.2 km/s, and half by those that live longer than 0.61 ps. These medians follow whichever modes still carry the heat, so more scattering can raise them. Those figures are of the mean over directions. In the worst one, half of the heat is carried by modes that hold 0.18% of the heat capacity, and the carriers' velocities have a median component that way of 1.2 km/s, and their lifetimes a median of 13 ps. In the best, those are 1.6%, 9.2 km/s and 0.60 ps.", "By frequency, 43% of the heat is carried below 100 cm⁻¹, and from there, in steps of 50 cm⁻¹, the shares are 0, 25, 15 and 13%, with 4% above 300. By branch, counted from the lowest at each wavevector, the first 6 carry 3, 5, 5, 2, 1 and 0%, and the other 18 together 84%.", "These are the 8 modes with the largest shares of the heat on this mesh of 1,183 wavevectors, each with its number of equivalent wavevectors, its frequency, speed and lifetime, and their joint share: branch 10 at q = (6/13, 1/13, 2/7), ×16, 84 cm⁻¹, 13 km/s, 0.75 ps, 1.5%; branch 10 at q = (6/13, 1/13, 1/7), ×16, 84 cm⁻¹, 13 km/s, 0.74 ps, 1.4%; branch 10 at q = (6/13, 1/13, 3/7), ×16, 84 cm⁻¹, 13 km/s, 0.72 ps, 1.4%; branch 10 at q = (5/13, 1/13, 2/7), ×16, 84 cm⁻¹, 13 km/s, 0.74 ps, 1.4%; branch 10 at q = (5/13, 1/13, 3/7), ×16, 84 cm⁻¹, 13 km/s, 0.71 ps, 1.4%; branch 7 at q = (2/13, 1/13, 3/7), ×16, 85 cm⁻¹, 12 km/s, 0.90 ps, 1.3%; branch 10 at q = (5/13, 1/13, 1/7), ×16, 84 cm⁻¹, 13 km/s, 0.73 ps, 1.3%; branch 9 at q = (4/13, 1/13, 3/7), ×16, 85 cm⁻¹, 12 km/s, 0.70 ps, 1.2%. The modes nearest Γ also stand for the longer waves that the mesh misses, so their shares, and those of the lowest frequencies, depend on the mesh. The four-phonon rates are sampled at random, so the lifetime and share of a mode that is scattered mostly that way can be far off.", "It would be 71% higher without four-phonon scattering, 1% higher with one isotope of each element, and 7% lower by relaxation times, which treat every collision as resisting the flow. The rise without four-phonon scattering is more than those collisions' share suggests, partly since it rests on modes with little other scattering, which are sampled coarsely. Tunnelling between modes gives 17% of it, or 0.59 W/(m K), which is left out of the shares of the heat above. In grains of 100 nm, whose walls scatter every phonon, it is 3.30 W/(m K), or 93% as much. That includes 0.58 W/(m K) of tunnelling, which was calculated again with the walls' scattering added to the modes' widths. Of the heat in those grains, tunnelling aside, half is carried below 155 cm⁻¹ and nine tenths below 274, and the lowest three branches carry 12%. With tunnelling, the conductivity within such a grain is 4.79 W/(m K) along a, 4.79 along b and 0.34 along c. Tunnelling isn't calculated again for the mean values without four-phonon scattering and with one isotope of each element, but is held at 0.59 W/(m K).", "By the fitted force constants, the lowest optical mode at Γ is 39 cm⁻¹, moving the atoms mostly perpendicular to c, with 63% of its kinetic energy on Cu, 23% on C and 13% on Rb; and the lowest mode of the waves that double the cell, at Z, is 16 cm⁻¹, moving the atoms mostly perpendicular to c, with 64% of its kinetic energy on Rb and 26% on Cu. Under 40 cm⁻¹ the fit can be off by tens of cm⁻¹, and can hide a weak instability. A mode can be low because its atoms are heavy, so these shares needn't show which atom is held most loosely.", "At 300 K its phonons are strongly damped. Heat then also shifts their frequencies, which is left out, and can change the value by a third or more. The widths and the four-phonon share may be too high, and the conductivity too low, since the crystal has stiff bonds, with phonons up to 1990 cm⁻¹, and where such bonds swing, as in a molecular ion, this method can overstate four-phonon scattering.", "A separate calculation of its harmonic spectrum, by frozen waves, found no imaginary mode at its own wavevectors."]}, "run_times": {"this_property": ["Drawing of randomly displaced supercells: 1 s on 4 vCPUs (AMD EPYC).", "r²SCAN single point, 54 runs: from 6 s (40 atoms, 8 k-points) to 46 s (40 atoms, 3×3×3 k-mesh) on 16 vCPUs, summing to 15 min.", "r²SCAN single point, 40 runs: from 21 s (24 atoms, 12 k-points) to 52 s (40 atoms, 6 k-points) on 4 vCPUs (Intel Xeon), summing to 24 min.", "r²SCAN DFPT permittivity and Born charges with their ground state (8 atoms, 72 k-points, further k-points of its own for the field's response): 71 s on 4 vCPUs (Intel Xeon).", "phono3py and FourPhonon, phonon Boltzmann transport with three-phonon scattering and randomly sampled four-phonon processes, after a fit of force constants to given forces (8 atoms, 1,183 three-phonon q-points): 2.4 min on 16 vCPUs (AMD EPYC).", "Together these used 6.3 vCPU-hours."]}}